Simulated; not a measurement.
{"formula": "Ag2MnF5", "space_group": "C2/c", "property": "magnetic ground state among collinear orders", "method": {"name": "r²SCAN+U (U = 1.7 eV on Mn)", "program": "dft", "known_error": "On oxides and halides with a U in our tests, it told rightly whether a magnet has a net moment or is an antiferromagnet in 158 of 184, missed measured ordered moments by 0.3 μB on average, and gave an order to 10 of 11 that really have none. Its competing phases and elements may have used one too. Put on one zero, their energies agreed within 0.13 meV per atom in nine of ten, but about one magnetic run in fifty ended in another state."}, "notes": ["The moments are spins alone, and a site's is that within a sphere whose radius is about 0.4 of its atom's shortest bond.", "In our tests on five chlorides and bromides, the gap in r²SCAN with a U was up to 1.5 eV too narrow. We have tested no fluoride, whose gap may be several eV too narrow."], "caution": "Some of these results are doubtful; see the notes after them.", "values": {"magnetic_order": "antiferromagnetic", "kind_of_order_is_decided_in_this_method": true, "net_moment_μB_per_formula_unit": 0.0, "site_moments_μB": {"Mn": [3.3, -3.3]}, "list_of_orders": [{"order": "the ground state's order (spins opposed in all of the Mn–Mn pairs at 4.05 Å, none at 5.48 Å, all at 6.03 Å and none at 6.08 Å)", "energy_meV_per_magnetic_atom": -25}, {"order": "spins opposed in all of the Mn–Mn pairs at 4.05 Å, none at 5.48 Å, none at 6.03 Å and all at 6.08 Å", "energy_meV_per_magnetic_atom": -25}, {"order": "spins opposed in all of the Mn–Mn pairs at 4.05 Å, all at 5.48 Å, half at 6.03 Å and half at 6.08 Å", "energy_meV_per_magnetic_atom": -25}, {"order": "spins opposed in half of the Mn–Mn pairs at 4.05 Å, none at 5.48 Å, half at 6.03 Å and none at 6.08 Å", "energy_meV_per_magnetic_atom": -12.6}, {"order": "parallel spins", "energy_meV_per_magnetic_atom": 0}]}, "structure": {"cell": {"a": 10.846, "b": 5.484, "c": 8.093, "beta": 112.79}, "sites": [["Ag", "8f", 0.1464, 0.4723, 0.325], ["Mn", "4a", 0, 0, 0], ["F", "4e", 0, 0.1036, 0.25], ["F", "8f", 0.1299, 0.2356, 0.0354], ["F", "8f", 0.1363, 0.2346, 0.5995]], "relaxed_in": "r²SCAN+U (U = 1.7 eV on Mn)", "starting_structure": "a calculated one from the Open Quantum Materials Database"}, "ground_state": {"method": "r²SCAN+U", "program": "dft", "energy_above_hull_meV_per_atom": 0}, "notes_on_the_results": {"notes": ["By their coarse meshes of k-points, the list's energies can be several meV off.", "Spins are opposed in all of the Mn–Mn pairs at 4.05 Å and in none at 5.48 Å. The spins form alternating (001) layers, 3.7 Å apart. The pairs that F bridges at over 140° are Mn–F–Mn at 4.05 Å (149°), all opposed.", "This is the lowest state found from eight collinear starts. The list's distances and energies, per Mn, are from rougher runs with fewer k-points, on the structure relaxed from parallel spins. With the full k-points, and relaxed only where that promised a gain, this state lies 25 meV per Mn below parallel spins. Relaxing this order promised next to no gain, so its structure is the one to which the parallel start relaxed. The list leaves out further states, from −12.3 up.", "The electrons with a U may settle in several states, and this is the lowest that a search found in this cell."]}}